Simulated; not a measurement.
{"formula": "Gd4N2Se3", "space_group": "C2/m", "property": "Bader charges", "method": {"name": "r²SCAN, with Bader's analysis of the density", "program": "our DFT code", "known_error": "In our tests on over 100 crystals, our DFT code's and VASP's mean charges of an element differed by 0.01 e in the median, and by about 0.3 e at most, in perchlorates, where our DFT code's match a calculation with all the electrons."}, "notes": ["Sites are numbered by element in the order of the structure's list, and are given only where an element's atoms differ by 0.05 e or more.", "A Bader charge is not an oxidation state: in a salt it's usually smaller, and in an alloy it also counts how the atoms share the space.", "Our own script averages the atoms' charges, and gives any maximum of the density on a bond between two like atoms of a non-metal or metalloid to those atoms.", "The remaining notes are on the crystal's structure and ground state.", "The gap in r²SCAN is typically 20 to 30% too narrow, by our tests.", "r²SCAN can choose the wrong magnetic order, or give one to a crystal that really has none."], "caution": "The crystal's structure or ground state is in some doubt; see the notes after the results.", "values": {"mean_charges_e": {"Gd": 1.87, "N": -1.74, "Se": -1.34}, "charges_of_unlike_sites_e": {"Gd1": 1.91, "Gd2": 1.84}, "mean_basin_volumes_Å3": {"Gd": 17.5, "N": 18.4, "Se": 35.2}}, "structure": {"cell": {"a": 13.446, "b": 3.976, "c": 10.41, "beta": 130.22}, "sites": [["Gd", "4i", 0.2461, 0, 0.3612], ["Gd", "4i", 0.442, 0, 0.1501], ["N", "4i", 0.351, 0, 0.6384], ["Se", "2a", 0, 0, 0], ["Se", "4i", 0.1635, 0, 0.7699]], "relaxed_in": "r²SCAN", "starting_structure": "a calculated one, made by putting other elements into a structure from the Materials Project or the Crystallography Open Database and relaxing it with the learned potential PET-OMat"}, "ground_state": {"method": "r²SCAN", "program": "our DFT code", "energy_above_hull_meV_per_atom": 0, "magnetic_order": "antiferromagnetic"}, "notes_on_the_results": {"notes": ["The remaining notes are on the crystal's structure and ground state.", "In rougher runs, whose k-points may differ, another magnetic order lies only 2.5 meV per Gd above the one that is given, and has a gap in r²SCAN that is about 0.4 eV narrower."]}, "run_times": {"this_property": ["Our DFT code, r²SCAN single point with Bader charges (9 atoms, 180 k-points, spin-polarised): 76 s on 16 vCPUs (Intel Xeon)."]}}